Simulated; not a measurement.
{"formula": "KBa2Nb3O10", "space_group": "P4/mmm", "property": "Bader charges", "method": {"name": "r²SCAN, with Bader's analysis of the density", "program": "our DFT code", "known_error": "In our tests on over 100 crystals, our DFT code's and VASP's mean charges of an element differed by 0.01 e in the median, and by about 0.3 e at most, in perchlorates, where our DFT code's match a calculation with all the electrons."}, "notes": ["Sites are numbered by element in the order of the structure's list, and are given only where an element's atoms differ by 0.05 e or more.", "A Bader charge is not an oxidation state: in a salt it's usually smaller, and in an alloy it also counts how the atoms share the space.", "Our own script averages the atoms' charges, and gives any maximum of the density on a bond between two like atoms of a non-metal or metalloid to those atoms.", "The remaining notes are on the crystal's structure and ground state.", "The gap in r²SCAN is typically 20 to 30% too narrow, by our tests."], "values": {"mean_charges_e": {"K": 0.91, "Ba": 1.59, "Nb": 2.81, "O": -1.25}, "charges_of_unlike_sites_e": {"Nb1": 2.86, "Nb2": 2.79, "O1": -1.3, "O2": -1.08, "O3": -1.33, "O4": -1.28}, "mean_basin_volumes_Å3": {"K": 23.8, "Ba": 20.9, "Nb": 9.5, "O": 15.0}}, "structure": {"cell": {"a": 3.958, "c": 15.594}, "sites": [["K", "1a", 0, 0, 0], ["Ba", "2g", 0, 0, 0.354], ["Nb", "1d", 0.5, 0.5, 0.5], ["Nb", "2h", 0.5, 0.5, 0.2037], ["O", "2e", 0, 0.5, 0.5], ["O", "2h", 0.5, 0.5, 0.0913], ["O", "2h", 0.5, 0.5, 0.3738], ["O", "4i", 0, 0.5, 0.2297]], "relaxed_in": "r²SCAN", "starting_structure": "a calculated one, made by putting other elements into a structure from the Materials Project or the Crystallography Open Database and relaxing it with the learned potential PET-OMat"}, "ground_state": {"method": "r²SCAN", "program": "our DFT code", "energy_above_hull_meV_per_atom": 26, "magnetic_order": "none"}, "run_times": {"this_property": ["Our DFT code, r²SCAN single point with Bader charges (16 atoms, 196 k-points): 27 s on 4 vCPUs (Intel Xeon)."]}}